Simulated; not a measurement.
{"formula": "Ba2P2O7", "space_group": "P1", "property": "elastic stiffness", "method": {"name": "r²SCAN, from the stresses under strains of about 1% with the atoms relaxed, at 0 K", "program": "dft", "known_error": "In our tests of r²SCAN on semiconductors and insulators without moments, the bulk modulus was typically 6% from the measured one (167 crystals), and the shear modulus 4%, mostly too high (57)."}, "notes": ["The constants are the independent ones, in Voigt's notation, with x along a and y in the plane of a and b.", "The first three moduli are a polycrystal's, as Hill's means of Reuss's and Voigt's bounds, and they give the sound speeds and the Debye temperature. The hydrostatic bulk modulus is a single crystal's, in the limit of zero pressure. The minimum conductivity is Cahill's estimate of what vibrations alone would carry in the same solid fully disordered, at high temperature, and isn't the crystal's.", "An elastically stable crystal can still have unstable vibrations.", "The remaining notes are on the crystal's structure and ground state.", "The gap in r²SCAN is typically 20 to 30% too narrow, by our tests."], "values": {"bulk_modulus_GPa": 60.6, "shear_modulus_GPa": 27.9, "young_modulus_GPa": 72.6, "poisson_ratio": 0.3, "elastically_stable": true, "elastic_constants_GPa": {"C11": 73.8, "C12": 53.2, "C13": 34.0, "C22": 104, "C23": 44.8, "C33": 130, "C44": 32.7, "C55": 21.7, "C66": 41.8, "C14": -2.4, "C15": -7.9, "C16": 4.1, "C24": -6.7, "C25": 2.3, "C26": 14.1, "C34": -5.7, "C35": -2.9, "C36": -3.5, "C45": -4.7, "C46": 0.3, "C56": 3.0}, "density_g_per_cm3": 4.44, "hydrostatic_bulk_modulus_GPa": 57.6, "bulk_modulus_bounds_GPa": [57.6, 63.5], "shear_modulus_bounds_GPa": [24.9, 31.0], "universal_anisotropy_index": 1.3, "bulk_over_shear_modulus": 2.17, "young_moduli_along_x_y_z_GPa": [41.9, 55.7, 106], "linear_compressibilities_along_x_y_z_per_TPa": [10.2, 2.94, 4.17], "longitudinal_sound_speed_km_per_s": 4.69, "transverse_sound_speed_km_per_s": 2.51, "mean_sound_speed_km_per_s": 2.8, "debye_temperature_K": 336, "minimum_lattice_thermal_conductivity_W_per_m_K": 0.88}, "measured": ["Measured on Ba2P2O7 (phase not stated): density 3.9 g/cm³ (listed as specific gravity).", "Measured on Ba2P2O7 (phase not stated): density 3.9 g/cm³ (293 K)."], "structure": {"cell": {"a": 4.7, "b": 5.655, "c": 6.744, "alpha": 107.01, "beta": 101.47, "gamma": 88.69}, "sites": [["Ba", "1a", 0, 0, 0], ["Ba", "1a", 0.3112, 0.5883, 0.4224], ["P", "1a", 0.5888, 0.4824, 0.9283], ["P", "1a", 0.7268, 0.1093, 0.4977], ["O", "1a", 0.4238, 0.0293, 0.3662], ["O", "1a", 0.4167, 0.3156, 0.0035], ["O", "1a", 0.4263, 0.6891, 0.8565], ["O", "1a", 0.6922, 0.3106, 0.719], ["O", "1a", 0.8785, 0.8964, 0.5662], ["O", "1a", 0.8897, 0.2551, 0.3979], ["O", "1a", 0.8712, 0.5797, 0.0849]], "relaxed_in": "r²SCAN", "starting_structure": "a calculated one from the Open Quantum Materials Database"}, "ground_state": {"method": "r²SCAN", "program": "dft", "energy_above_hull_meV_per_atom": 66, "magnetic_order": "none"}, "notes_on_the_results": {"notes": ["The remaining notes are on the crystal's structure and ground state.", "The crystal lies 66 meV per atom above another structure of this formula, a measured one (COD 2228584) in space group Pnma."]}, "run_times": {"this_property": ["r²SCAN relaxation in a fixed cell for the elastic constants, 13 runs (11 atoms, 120 k-points): from 20 s (5 steps) to 1.9 min (8 steps) on 16 vCPUs (Intel Xeon), summing to 9.2 min."]}}